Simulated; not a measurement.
{"formula": "K4Sr2SnP4", "space_group": "Cc", "property": "Mössbauer parameters", "of": {"nucleus": "119Sn"}, "method": {"name": "r²SCAN+rVV10", "program": "dft", "known_error": "In our tests its isomer shifts missed 27 measured ones by 0.12 mm/s on average, and its splittings were typically a quarter off, and too large for tin(II)."}, "notes": ["The parameters are for atoms at rest. Velocities are for the γ ray of 23.87 keV. The splitting has the sign of eQVzz, for the excited level's tabulated quadrupole moment Q of −132 mb (Stone, IAEA, INDC(NDS)-0833, 2021).", "The isomer shift is against CaSnO₃ or SnO₂, from the density at the nucleus by a straight line that is fitted to the measured shifts of 27 sites. How well it ranks similar crystals hasn't been tested.", "Spin–orbit coupling is left out, which can move the gradients at and beside Sn. In our tests it moved some heavy elements' by next to nothing, and Bi's in Bi₂Se₃ by over half.", "The remaining notes are on the crystal's structure and ground state.", "The gap in r²SCAN+rVV10 is typically 20 to 30% too narrow, by our tests."], "structure": {"cell": {"a": 10.172, "b": 17.504, "c": 7.516, "beta": 93.62}, "sites": [["K", "4a", 0, 0.0716, 0], ["K", "4a", 0.0144, 0.2649, 0.8516], ["K", "4a", 0.0907, 0.4269, 0.5687], ["K", "4a", 0.297, 0.3541, 0.0408], ["Sr", "4a", 0.097, 0.233, 0.3435], ["Sr", "4a", 0.3037, 0.0254, 0.3562], ["Sn", "4a", 0.2995, 0.1654, 0.7382], ["P", "4a", 0.0043, 0.4055, 0.152], ["P", "4a", 0.1014, 0.0942, 0.5967], ["P", "4a", 0.2896, 0.1575, 0.0773], ["P", "4a", 0.3064, 0.3008, 0.6288]], "relaxed_in": "r²SCAN+rVV10", "starting_structure": "a guess, made by putting other elements into another crystal's structure, and relaxing or resizing it with learned potentials"}, "values": {"sites": {"Sn": {"isomer_shift_mm_per_s": 1.47, "quadrupole_splitting_mm_per_s": 0.32, "Vzz_1e21_V_per_m2": -3.54, "asymmetry": 0.74, "Vzz_axis": "towards a neighbouring P"}}}, "ground_state": {"method": "r²SCAN+rVV10", "program": "dft", "energy_above_hull_meV_per_atom": 0, "magnetic_order": "none"}, "notes_on_the_results": {"notes": ["By Löwdin's projections, Sn's valence shell holds 1.16 s and 2.36 p electrons, of which the p orbital along the axis of Vzz holds 0.79 electrons, and the two across it 0.78 each on average. These counts move charge from anions to cations, so they compare only between sites with like neighbours, and to about 0.03 electron. In our tests an imbalance of under 0.2 electron followed the gradient poorly. In a few test crystals an s electron was worth about +3.6 mm/s of shift, and a p electron −0.4."]}, "run_times": {"this_property": ["r²SCAN+rVV10 single point with electric field gradients (22 atoms, 72 k-points): 17 s on 16 vCPUs (AMD EPYC).", "r²SCAN+rVV10 single point (22 atoms, 72 k-points): 28 s on 16 vCPUs (AMD EPYC).", "Together these used 12 vCPU-minutes."]}}